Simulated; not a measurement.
{"material": "amorphous SiO₂/largely crystalline HfO₂ with an oxide layer of 75% La and 25% Ba", "family": "dipole layers between amorphous silica and largely crystalline hafnia", "design": {"dopant": "La", "codopant": "Ba", "share": 25}, "added_cations_1e14_per_cm2": {"Ba": 1.81, "La": 5.44}, "method": "Learned potentials made this structure. NEP89 quenched the two films, and PET-MAD relaxed them, and then, with every mass set to 25 u, melted the middle of the stack at 5000 K, held it at 3200 K for 4.5 ps, cooled it to 1400 K in 9 ps and then to 100 K, and relaxed it. r²SCAN at 500 eV (PAW, Γ point, dipole correction) then relaxed it for up to 12 steps, towards 0.12 eV/Å. Atoms tagged 0 stayed where the potentials put them, and those tagged 2 moved as one body. The undoped stacks' and crystalline oxides' values were calculated beforehand in the DFT code, with the same PAW files. A threshold shift is the vacuum step of a blank, which is the same stack with a layer of HfO₂, less this stack's.", "check_against_measurements": "This method missed its check: for six elements, differences between mean shifts were 0.32 V off, where 0.25 was allowed and predicting no change gives 0.44. That supports a large change's direction, and not its size. The other quantities are unchecked. No measured shift was compared for Ba.", "limits": "There is no silicon channel, gate metal or fixed charge, and the layer was put at the interface by hand. The potentials have no explicit long-range electrostatics. PET-MAD's energies favour large dipoles more than r²SCAN's do, so it probably exaggerates differences between layers. The slab's free faces can set its gap. The melt's height is fixed by an assumed volume for each oxide, which the added thickness mostly repeats.", "note": "This is one small glass. Its step scatters from glass to glass by 0.6 to 1.2 V, depending on the layer, so only the mean of many is a prediction. A state's shares are as the DFT code divides it among the atoms, and another division would give other shares.", "zero_of_the_shifts": "The blank only adds HfO₂ to HfO₂, which should shift nothing, yet its vacuum step lies 0.26 ± 0.05 V from that of the stack with no layer, for an unknown cause. So the zero of these shifts is unsure by about that much, and those from the blank were mostly more negative than the measured ones.", "threshold_shift_of_all_cells_V": {"mean": -0.888, "standard_error": 0.074, "cells": 128, "mean_from_the_stack_with_no_layer": -0.624}, "r2SCAN": {"vacuum_step_hafnia_less_silica_eV": -1.172, "slab_gap_eV": 3.712, "highest_filled_state_shares": {"O": 0.91, "Si": 0.01, "Hf": 0.03, "La": 0.04, "Ba": 0.0}, "lowest_empty_state_shares": {"O": 0.42, "Si": 0.0, "Hf": 0.47, "La": 0.1, "Ba": 0.0}, "threshold_shift_V": -0.657, "largest_force_left_eV_per_angstrom": 0.109, "dopants": {"Ba": {"effective_coordination_number": 4.82, "oxygen_bond_angstrom": 2.701, "share_of_its_oxygens_on_Si": 0.7, "share_of_its_oxygens_on_Hf": 0.4}, "La": {"effective_coordination_number": 5.23, "oxygen_bond_angstrom": 2.399, "share_of_its_oxygens_on_Si": 0.48, "share_of_its_oxygens_on_Hf": 0.55}}, "Si_O_Si_bridges": 40, "oxygens_on_one_Si": 15, "O_O_bonds": 0}, "structure_from_the_learned_potentials": {"cell_angstrom": [10.5, 10.5, 30.0], "elements": "O O Si O O Si O O O O Si Si O Si O O Si Si Si O Si O O O Si Si O O O O Si Si O O O O Si O O O O O Si O Si Si O Si O O O O Si O O O O O O O O Si O Si Si Si O O Si O O O O O Hf O O O O O O Hf Hf Hf Hf O Hf Hf O O O O O O O Hf O Hf O O O O O O Hf O Hf Hf O O Hf O Hf O O O O O Hf Hf Hf O O Hf O O O Hf O O O Hf Hf O O Hf O O O O Hf Hf O O La La La O O Ba La O O O O Ba O O O O La O La", "tags": "1001110011011110011100101001010001101000000101000011000101100111111101012112212121111221111122222121122112221122212211111111222211122122121122221111111111111111111", "positions_angstrom": [[2.592, 5.202, 12.298], [4.109, 6.675, 7.589], [1.584, 4.051, 8.112], [8.918, 1.09, 10.897], [5.821, 2.154, 17.124], [2.453, 4.132, 11.135], [2.352, 7.379, 5.836], [8.678, 5.124, 7.729], [4.212, 1.36, 10.564], [8.804, 3.494, 9.842], [1.629, 8.667, 6.556], [8.51, 2.933, 14.026], [2.845, 9.45, 14.778], [1.271, 9.175, 9.601], [7.163, 2.59, 14.9], [1.655, 8.47, 8.183], [7.398, 9.168, 8.645], [0.222, 1.617, 15.664], [9.066, 9.98, 10.935], [4.857, 2.802, 12.692], [3.836, 0.393, 6.414], [2.869, 3.189, 7.644], [3.557, 8.149, 12.626], [0.127, 3.354, 7.948], [3.464, 8.052, 11.012], [7.943, 5.652, 6.365], [7.91, 9.407, 5.545], [9.106, 9.266, 12.364], [6.96, 10.434, 7.725], [4.16, 9.327, 10.22], [5.672, 6.67, 8.009], [6.789, 10.482, 6.104], [5.194, 10.15, 5.864], [2.028, 0.12, 9.666], [0.921, 0.107, 12.927], [5.534, 3.272, 6.77], [2.642, 8.026, 14.044], [0.074, 8.82, 6.068], [6.182, 8.06, 8.705], [6.534, 6.389, 6.678], [7.602, 4.289, 5.493], [2.514, 9.981, 6.162], [3.943, 3.288, 6.415], [6.551, 2.444, 10.55], [9.007, 8.393, 6.271], [5.604, 2.485, 15.534], [3.984, 0.674, 8.02], [2.973, 6.073, 6.583], [8.116, 2.613, 7.396], [3.692, 1.853, 5.66], [2.018, 2.715, 11.661], [1.782, 4.452, 9.691], [9.042, 3.619, 8.244], [3.614, 4.779, 5.761], [7.008, 1.477, 5.46], [4.191, 6.712, 10.466], [8.846, 6.849, 5.718], [1.886, 8.119, 10.662], [8.263, 3.047, 12.434], [8.65, 8.45, 7.87], [5.913, 5.393, 8.977], [3.642, 0.239, 9.549], [10.242, 9.475, 9.934], [8.135, 2.492, 10.927], [5.062, 2.621, 11.15], [5.226, 5.461, 10.445], [6.203, 5.48, 11.679], [4.276, 4.027, 10.502], [7.038, 2.917, 6.23], [7.701, 9.479, 10.177], [1.665, 5.462, 7.334], [4.665, 1.317, 14.94], [0.503, 5.943, 24.534], [9.403, 5.885, 20.804], [2.854, 4.051, 20.38], [8.143, 7.684, 22.525], [5.422, 0.689, 22.72], [6.475, 6.177, 17.328], [8.187, 2.432, 24.479], [4.118, 9.462, 20.815], [0.497, 2.443, 24.539], [5.218, 9.459, 18.952], [2.815, 7.79, 20.374], [10.446, 5.863, 18.756], [5.46, 5.897, 18.986], [0.496, 9.446, 24.54], [6.895, 4.184, 24.106], [8.14, 7.567, 20.4], [6.669, 8.17, 19.263], [6.697, 4.07, 18.795], [6.559, 0.446, 19.297], [3.727, 5.918, 20.858], [8.143, 4.182, 22.521], [8.187, 9.429, 24.485], [5.422, 4.189, 22.716], [1.645, 7.694, 24.111], [0.172, 0.691, 22.723], [2.654, 0.717, 20.322], [2.893, 7.7, 22.524], [9.235, 4.098, 18.837], [10.306, 2.598, 16.888], [8.143, 0.681, 22.527], [5.422, 7.692, 22.718], [4.044, 0.771, 18.828], [5.497, 2.383, 19.124], [0.17, 7.694, 22.724], [4.307, 2.439, 23.006], [6.893, 7.684, 24.11], [9.393, 2.496, 20.857], [6.852, 2.47, 20.687], [1.643, 0.694, 24.114], [8.192, 5.928, 24.48], [9.558, 2.438, 23.008], [4.107, 2.415, 20.833], [5.746, 2.437, 24.534], [2.938, 9.445, 24.484], [4.233, 4.174, 18.918], [1.506, 0.955, 18.49], [7.962, 4.167, 20.424], [10.348, 9.442, 14.067], [0.175, 2.482, 19.009], [1.343, 4.356, 19.061], [10.059, 5.7, 16.862], [8.143, 0.822, 20.43], [2.894, 4.192, 22.52], [2.943, 5.944, 24.475], [2.941, 2.447, 24.482], [9.56, 5.938, 23.008], [9.212, 7.546, 18.715], [1.556, 2.39, 20.597], [8.778, 8.456, 14.941], [9.556, 9.441, 23.011], [6.892, 0.684, 24.111], [5.098, 9.479, 17.0], [5.75, 5.937, 24.53], [4.31, 5.94, 23.002], [9.013, 9.43, 20.811], [0.172, 4.188, 22.722], [1.385, 7.2, 19.132], [1.592, 9.502, 20.324], [1.648, 4.191, 24.109], [4.306, 9.441, 23.009], [5.745, 9.437, 24.537], [2.893, 0.698, 22.527], [6.863, 8.103, 16.057], [8.005, 4.442, 16.763], [0.099, 9.452, 18.472], [9.357, 0.878, 18.858], [1.006, 7.817, 13.85], [8.329, 6.655, 12.864], [2.816, 1.151, 13.097], [5.014, 3.967, 15.444], [6.439, 6.734, 14.384], [9.014, 4.392, 14.495], [3.153, 6.712, 14.811], [1.168, 4.948, 14.98], [0.225, 10.488, 15.94], [6.78, 5.912, 20.536], [4.152, 7.587, 18.888], [1.712, 2.048, 15.158], [4.744, 5.353, 13.69], [9.597, 1.789, 14.441], [3.28, 0.414, 16.505]]}, "structure_after_r2SCAN": {"cell_angstrom": [10.5, 10.5, 30.0], "elements": "O O Si O O Si O O O O Si Si O Si O O Si Si Si O Si O O O Si Si O O O O Si Si O O O O Si O O O O O Si O Si Si O Si O O O O Si O O O O O O O O Si O Si Si Si O O Si O O O O O Hf O O O O O O Hf Hf Hf Hf O Hf Hf O O O O O O O Hf O Hf O O O O O O Hf O Hf Hf O O Hf O Hf O O O O O Hf Hf Hf O O Hf O O O Hf O O O Hf Hf O O Hf O O O O Hf Hf O O La La La O O Ba La O O O O Ba O O O O La O La", "tags": "1001110011011110011100101001010001101000000101000011000101100111111101012112212121111221111122222121122112221122212211111111222211122122121122221111111111111111111", "positions_angstrom": [[2.651, 5.19, 12.269], [4.109, 6.675, 7.589], [1.584, 4.051, 8.112], [8.966, 1.097, 10.751], [5.901, 1.986, 17.071], [2.496, 4.102, 11.124], [2.352, 7.379, 5.836], [8.678, 5.124, 7.729], [4.26, 1.349, 10.546], [8.813, 3.535, 9.842], [1.629, 8.667, 6.556], [8.708, 2.872, 13.971], [3.062, 9.419, 14.838], [1.299, 9.167, 9.61], [7.558, 2.204, 14.945], [1.655, 8.47, 8.183], [7.398, 9.168, 8.645], [0.478, 1.616, 15.575], [9.099, 9.993, 10.895], [4.927, 2.84, 12.641], [3.836, 0.393, 6.414], [2.869, 3.189, 7.644], [3.637, 8.169, 12.623], [0.127, 3.354, 7.948], [3.489, 8.049, 11.019], [7.943, 5.652, 6.365], [7.91, 9.407, 5.545], [9.162, 9.355, 12.355], [6.96, 10.434, 7.725], [4.179, 9.323, 10.218], [5.672, 6.67, 8.009], [6.789, 10.482, 6.104], [5.194, 10.15, 5.864], [2.049, 0.114, 9.666], [1.138, -0.071, 12.838], [5.534, 3.272, 6.77], [2.808, 8.017, 14.086], [0.074, 8.82, 6.068], [6.182, 8.06, 8.705], [6.534, 6.389, 6.678], [7.602, 4.289, 5.493], [2.514, 9.981, 6.162], [3.943, 3.288, 6.415], [6.582, 2.442, 10.494], [9.007, 8.393, 6.271], [5.972, 2.358, 15.475], [3.984, 0.674, 8.02], [2.973, 6.073, 6.583], [8.116, 2.613, 7.396], [3.692, 1.853, 5.66], [2.108, 2.68, 11.67], [1.781, 4.428, 9.697], [9.042, 3.619, 8.244], [3.614, 4.779, 5.761], [7.008, 1.477, 5.46], [4.196, 6.714, 10.442], [8.846, 6.849, 5.718], [1.909, 8.109, 10.672], [8.294, 2.945, 12.412], [8.65, 8.45, 7.87], [5.913, 5.393, 8.977], [3.659, 0.23, 9.548], [10.26, 9.44, 9.909], [8.16, 2.478, 10.884], [5.099, 2.631, 11.1], [5.21, 5.455, 10.434], [6.202, 5.454, 11.654], [4.282, 4.011, 10.452], [7.038, 2.917, 6.23], [7.721, 9.455, 10.18], [1.665, 5.462, 7.334], [4.928, 1.34, 14.802], [0.692, 5.851, 24.468], [9.616, 5.792, 20.747], [3.039, 3.953, 20.311], [8.332, 7.592, 22.459], [5.611, 0.597, 22.654], [6.648, 6.161, 17.299], [8.376, 2.341, 24.414], [4.313, 9.37, 20.773], [0.686, 2.351, 24.473], [5.434, 9.384, 18.932], [3.029, 7.688, 20.304], [10.661, 5.777, 18.672], [5.626, 5.767, 18.924], [0.684, 9.354, 24.474], [7.084, 4.092, 24.041], [8.375, 7.504, 20.33], [6.963, 8.223, 19.226], [6.872, 3.973, 18.723], [6.752, 0.408, 19.264], [3.942, 5.811, 20.787], [8.332, 4.09, 22.456], [8.376, 9.337, 24.42], [5.611, 4.097, 22.651], [1.834, 7.602, 24.045], [0.361, 0.599, 22.657], [2.837, 0.623, 20.266], [3.082, 7.608, 22.458], [9.429, 4.029, 18.76], [10.524, 2.556, 16.812], [8.332, 0.589, 22.461], [5.611, 7.6, 22.653], [4.25, 0.681, 18.814], [5.699, 2.283, 19.103], [0.359, 7.602, 22.658], [4.496, 2.348, 22.94], [7.082, 7.592, 24.044], [9.595, 2.414, 20.784], [7.064, 2.406, 20.644], [1.832, 0.602, 24.048], [8.381, 5.836, 24.414], [9.747, 2.346, 22.943], [4.305, 2.334, 20.778], [5.935, 2.345, 24.468], [3.127, 9.353, 24.419], [4.396, 4.059, 18.833], [1.719, 0.877, 18.409], [8.167, 4.096, 20.349], [10.479, 9.401, 14.022], [0.371, 2.406, 18.92], [1.532, 4.259, 19.006], [10.26, 5.645, 16.787], [8.36, 0.74, 20.364], [3.082, 4.1, 22.455], [3.132, 5.852, 24.409], [3.13, 2.355, 24.417], [9.749, 5.846, 22.942], [9.462, 7.474, 18.664], [1.747, 2.294, 20.532], [8.937, 8.338, 14.828], [9.745, 9.349, 22.946], [7.081, 0.592, 24.046], [5.313, 9.423, 16.987], [5.938, 5.846, 24.465], [4.499, 5.849, 22.937], [9.246, 9.359, 20.766], [0.361, 4.097, 22.657], [1.636, 7.088, 19.04], [1.806, 9.399, 20.227], [1.837, 4.099, 24.043], [4.495, 9.349, 22.944], [5.934, 9.345, 24.472], [3.082, 0.606, 22.462], [6.99, 8.086, 15.953], [8.149, 4.434, 16.677], [0.324, 9.379, 18.379], [9.563, 0.791, 18.786], [1.172, 7.789, 13.919], [8.349, 6.708, 12.691], [2.98, 1.068, 13.047], [5.762, 3.949, 15.383], [6.504, 6.782, 14.256], [9.007, 4.404, 14.395], [3.318, 6.668, 14.806], [1.176, 5.042, 14.758], [0.309, 10.491, 15.819], [6.994, 5.857, 20.422], [4.411, 7.505, 18.864], [2.01, 1.97, 15.15], [4.893, 5.278, 13.723], [10.022, 1.95, 14.25], [3.606, 0.48, 16.484]]}, "run_times": ["melt and quench of 2 cells with the learned potential PET-MAD, 64 runs (163 atoms): 2,052 to 6,384 s each on 4 vCPUs (AMD EPYC, Intel Xeon).", "r²SCAN relaxation, 128 runs (163 atoms): 150 to 1,364 s each on 16 vCPUs (AMD EPYC, Intel Xeon).", "HSE06 single point, 4 runs (163 atoms): 572 to 714 s each on 16 vCPUs (AMD EPYC)."]}